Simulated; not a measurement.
{"formula": "C13H20O6S", "space_group": "P-1", "property": "band gap", "method": {"name": "HSE06, without phonons or spin–orbit coupling, but for the values that name the coupling", "program": "dft", "known_error": "In our tests on crystals of molecules or rare-gas atoms, HSE06's gap was 2 to 4.6 eV narrower than our G₀W₀'s and 3.8 narrower than one measured band gap, though 0.3 above one edge of absorption."}, "notes": ["HSE06's band edges were sought on its k-mesh, at points where the ground state's bands lie at or near their edges, and where its own levels pointed to a narrower gap. So a place that symmetry doesn't fix is usually taken from those bands, and is only rough.", "Coordinates of k are in the reciprocal axes of the conventional cell."], "structure": {"cell": {"a": 7.244, "b": 9.114, "c": 9.751, "alpha": 97.06, "beta": 97.04, "gamma": 95.84}, "sites": [["C", "2i", 0.0047, 0.1464, 0.3853], ["C", "2i", 0.0427, 0.6073, 0.7052], ["C", "2i", 0.0882, 0.2894, 0.0255], ["C", "2i", 0.1239, 0.7687, 0.7032], ["C", "2i", 0.1253, 0.1613, 0.9195], ["C", "2i", 0.1708, 0.4113, 0.2852], ["C", "2i", 0.2079, 0.182, 0.3607], ["C", "2i", 0.2242, 0.5752, 0.2819], ["C", "2i", 0.2234, 0.3071, 0.1609], ["C", "2i", 0.2702, 0.3469, 0.4086], ["C", "2i", 0.335, 0.0788, 0.4235], ["C", "2i", 0.4219, 0.3559, 0.1304], ["C", "2i", 0.4946, 0.2409, 0.0302], ["H", "2i", -0.0013, 0.1773, 0.4967], ["H", "2i", 0.0395, 0.973, 0.6393], ["H", "2i", 0.0563, 0.7329, 0.9562], ["H", "2i", 0.0231, 0.1465, 0.8251], ["H", "2i", 0.062, 0.5398, 0.6085], ["H", "2i", 0.1187, 0.5598, 0.79], ["H", "2i", 0.0985, 0.3935, 0.9809], ["H", "2i", 0.1255, 0.0568, 0.9634], ["H", "2i", 0.1507, 0.8289, 0.8087], ["H", "2i", 0.2255, 0.3855, 0.5081], ["H", "2i", 0.2602, 0.7697, 0.666], ["H", "2i", 0.2824, 0.7612, 0.3978], ["H", "2i", 0.3218, 0.0786, 0.5339], ["H", "2i", 0.3602, 0.9201, 0.2767], ["H", "2i", 0.3682, 0.7196, 0.9961], ["H", "2i", 0.4223, 0.3725, 0.4191], ["H", "2i", 0.4219, 0.4612, 0.0884], ["H", "2i", 0.4806, 0.1165, 0.4139], ["H", "2i", 0.5006, 0.1347, 0.0709], ["H", "2i", 0.5208, 0.3771, 0.2266], ["O", "2i", 0.2171, 0.6326, 0.1754], ["O", "2i", 0.2189, 0.1643, 0.2118], ["O", "2i", 0.2673, 0.6529, 0.4086], ["O", "2i", 0.2868, 0.9297, 0.3539], ["O", "2i", 0.3451, 0.3297, 0.7947], ["O", "2i", 0.404, 0.0657, 0.793], ["S", "2i", 0.3486, 0.2, 0.8667]], "relaxed_in": "r²SCAN+rVV10", "starting_structure": "a measured one from the Crystallography Open Database"}, "values": {"band_gap_eV": 6.53, "gap_type": "indirect, but nearly direct", "valence_top_at": "zone-boundary point k = (0.5, −0.5, 0)", "conduction_bottom_at": "near k = (0.39, 0, −0.28)", "least_direct_gap_eV": 6.54, "least_direct_gap_at": "near k = (0.39, 0.2, −0.48)", "band_gap_with_spin_orbit_eV": 6.53}, "ground_state": {"method": "r²SCAN+rVV10", "program": "dft", "energy_above_hull_meV_per_atom": 151, "band_gap_eV": 5.22, "magnetic_order": "none"}, "notes_on_the_results": {"notes": ["Spin–orbit coupling doesn't change the gap in r²SCAN on this structure, and so is taken not to change HSE06's.", "The remaining notes are on the crystal's structure and ground state.", "Its volume ends 6% smaller than in the measured structure from which it began. The calculation leaves out thermal and zero-point expansion."]}, "run_times": {"this_property": ["HSE06 single point with band energies (80 atoms, 12 k-points, bands at 9 k-points): 38 s on 32 vCPUs (Intel Xeon).", "r²SCAN single point, 2 runs (80 atoms): 15 s (18 k-points) and 31 s (72 k-points) on 16 vCPUs (Intel Xeon).", "r²SCAN single point with band energies, 2 runs (80 atoms, 18 k-points): 12 s (bands at 45 k-points) and 75 s (bands at 96 k-points) on 16 vCPUs.", "r²SCAN+SOC single point with band energies (80 atoms, 18 k-points, with a search for the band edges over many further k-points): 20 s on 16 vCPUs (AMD EPYC).", "Together these used 61 vCPU-minutes.", "Of these, the runs added for a study of the band edges with spin–orbit coupling (methods run: r²SCAN, r²SCAN+SOC) used 41 vCPU-minutes.", "A calculation may also rest on runs that weren't added for it."]}}